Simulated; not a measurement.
{"fragment": "Ru(acac)3", "formula": "RuC15H21O6", "covered_by": "Al*, 21 in the cell, or 13.2 a nm²", "abbreviations": {"acac": "acetylacetonate, C5H7O2"}, "face": "Ru(0001)", "about": "Part of a network of reactions for the thermal atomic layer deposition of Ru on itself. The slab was cut from the crystal at rev-vdW-DF2's lattice (a = 2.711, c = 4.276 Å), and is 6.4 Å thick, with its lowest 50% of atoms held. In rev-vdW-DF2's tests of this slab with Cl, CO and an adatom, a finer k-mesh than the energies' moved an energy of adsorption by up to 0.01 eV (0.5%), a wider cell (where the site was the same) by 0.01 eV (0.6%), and more held layers by 0.07 eV (3.3%), where the percentages are of those energies' mean size.", "method": "Plane-wave PAW DFT in our DFT code. rev-vdW-DF2 made the structures and vibrations, from starts that learned potentials proposed, and r²SCAN+rVV10, optB88-vdW and RPBE are single points on those structures. optB88-vdW is close kin to rev-vdW-DF2, so their agreement shows little. RPBE has no dispersion, so it binds large fragments too weakly, to the slab and to each other. A star marks what is adsorbed. Energies are electronic, with no zero-point energy unless they say so. PET-MAD ran with D3 dispersion. The slab is Ru100, with its lowest 50 atoms held, in a cell of 1.59 nm² by 32.5 Å, with a dipole correction. Its k-mesh is 2×2 shifted for structures and 3×3 shifted for energies, which are extrapolated from a Gaussian smearing of 0.2 eV. Each energy had a search for lower electronic states. rev-vdW-DF2's also tested for a magnet, and the other methods have spin only where it found one. In a bond or a structure the slab's atoms are marked (s) and the layer's (l), and z is from the slab's highest atom under the layer alone. Atoms count as bonded within 1.22 times the sum of their covalent radii plus 0.1 Å, and hollows of different stacking aren't told apart. Wavenumbers are with the slab held still, so by the reduced mass the stretch of a bond to one of its atoms is too low, by up to about half where that atom is much the lighter. The layer is held still too, so the stretch of a heavy atom's bond to one of its light atoms can be several times too low. The layer serves as the surface. Its atoms stay near their places in the lowest arrangement found in which all touch the slab, and none of the slab's moves by over about 1.8 Å. Each energy is taken against that layer alone. Whatever the equation names is added to the whole layer. Whether such a layer would form, or last at a process's temperature, isn't tested here.", "the_layer_alone_in_rev-vdW-DF2": {"copies_by_their_bonds": {"Al to 3 Ru": 21}, "contacts_of_bonding_length_between_copies": {"Al–Al": 51}}, "known_errors": ["Against 9 binding energies of H, O and small molecules on Ru, Rh and Ir, derived from measurements, the mean absolute error was 0.33 eV (29% of the mean size) in rev-vdW-DF2, 0.49 (43%) in r²SCAN+rVV10, 0.33 (29%) in optB88-vdW and 0.29 (25%) in RPBE. In rev-vdW-DF2, all of them were too strong. RPBE's error is mostly that of NH₃ and two alkanes, which it binds too weakly or not at all. In rev-vdW-DF2, 7 differences between them of over 0.2 eV (0.61 on average) were 25% off, and 100% had the right sign. So rev-vdW-DF2 missed our pass mark (0.2 eV and 25%, with differences under 50% off and 85% right in sign). Trends between faces are barely tested. No measured case had a halogen, a precursor or a large ligand, or was on Mo or a compound.", "In all 26 whole reactions that were checked against tabulated enthalpies (of metal halides, carbonyls and RuO₄), all four methods put the way from the gaseous precursor to the film too far uphill, by a mean 1.6 to 1.9 eV a molecule (47% to 57% of the mean size). Their spread doesn't show this error, and how it's shared among the steps is unknown.", "That check is of clean faces. Among spectators only two values were checked, water's binding among O on Ru and CO's barrier to burning among O on Rh (with 0.44 of a layer, against the measured 0.5), and the mean absolute error was 0.18 eV (20% of the mean size) in rev-vdW-DF2, 0.33 (37%) in r²SCAN+rVV10, 0.18 (21%) in optB88-vdW and 0.27 (30%) in RPBE. These are too few for a pass.", "A lower arrangement may exist. A fragment that is no step's reactant has seldom had such a start.", "Of 161 random states and tops on covered faces, a search twice as long from another seed found one lower by over 0.1 eV for 29 (18%), by 1.12 eV at most, and only a higher one for 25. It found one for 1 of the 2 that had none.", "In 14 random cases with no spin in the narrower cells, VASP's r²SCAN+rVV10 gave the saddles' heights over their two ends within 0.008 eV of this program's on average (1.0% of their mean size), and 0.04 eV at worst."], "search": "The learned potential PET-MAD relaxed 112 starts, and then 96 changes to the lowest. The starts brought the free molecule down onto the layer, so a lower form may lie behind a barrier. Another learned potential relaxed the lowest again, with more starts. DFT relaxed 5 of the proposed structures. The given state is from one that was taken from the path of a step.", "reaction": "Ru(acac)3(g) → Ru(acac)3*", "its_energy_eV": {"covered": {"rev-vdW-DF2": -2.59, "r²SCAN+rVV10": -2.92, "optB88-vdW": -2.89, "RPBE": 1.16, "range": "4.08 eV, 171% of their mean size (0.33 eV without RPBE)", "signs": "differ, but only by RPBE's"}, "clean": {"rev-vdW-DF2": -3.3, "r²SCAN+rVV10": -3.88, "optB88-vdW": -3.23, "RPBE": 1.01}}, "rise_from_the_clean_face_eV": {"rev-vdW-DF2": 0.71, "r²SCAN+rVV10": 0.97, "optB88-vdW": 0.34, "RPBE": 0.15, "range": "0.82 eV, 151% of their mean size (0.63 eV without RPBE)", "signs": "agree"}, "in_rev-vdW-DF2": {"bonded": "Ru to 2 Al; C to 1 Al (×4); O to 1 Al (×3)", "bonded_on_the_clean_face": "Ru to 1 Ru; C to 1 Ru (×5); O to 1 Ru (×3)", "bonds_to_the_slab_Å": {"Ru1–Al(l)": [3.1, 3.1], "C8–Al(l)": [2.1], "C10–Al(l)": [2.13], "O15–Al(l)": [1.79], "O21–Al(l)": [1.94], "C36–Al(l)": [2.2], "C38–Al(l)": [2.1], "O43–Al(l)": [1.76]}, "own_bonds_Å": {"C2–C6": 1.5, "Ru1–O7": 2.01, "C6–O7": 1.27, "C6–C8": 1.45, "C8–C10": 1.53, "C10–C11": 1.52, "Ru1–O15": 2.15, "C10–O15": 1.47, "C16–C20": 1.49, "Ru1–O21": 2.19, "C20–O21": 1.34, "C20–C22": 1.38, "C22–C24": 1.42, "C24–C25": 1.5, "Ru1–O29": 2.01, "C24–O29": 1.27, "C30–C34": 1.5, "Ru1–O35": 2.06, "C34–O35": 1.27, "C34–C36": 1.45, "C36–C38": 1.52, "C38–C39": 1.52, "Ru1–O43": 2.13, "C38–O43": 1.48}, "bader_charge_e": "not given, as its basins were doubtful", "work_function_eV": {"the_layer_alone": 4.56, "with_it": 3.61}, "structure_Å": "Ru1 0.00 0.00 4.72; C2 3.02 2.86 5.75; H3 3.93 2.57 6.30; H4 2.32 3.34 6.44; H5 3.34 3.58 4.98; C6 2.41 1.66 5.10; O7 1.30 1.28 5.57; C8 3.12 1.02 4.00; H9 4.16 1.38 3.99; C10 3.07 -0.50 3.88; C11 3.63 -1.22 5.09; H12 3.56 -2.31 4.97; H13 4.70 -0.96 5.21; H14 3.09 -0.94 6.01; O15 1.67 -0.89 3.69; C16 -3.51 -2.52 4.92; H17 -3.82 -2.88 5.91; H18 -3.75 -3.33 4.20; H19 -4.12 -1.65 4.65; C20 -2.06 -2.20 4.91; O21 -1.62 -1.29 4.02; C22 -1.24 -2.86 5.80; H23 -1.71 -3.69 6.33; C24 0.08 -2.54 6.21; C25 0.88 -3.53 7.00; H26 0.24 -4.23 7.55; H27 1.50 -4.12 6.30; H28 1.55 -3.01 7.69; O29 0.62 -1.41 6.01; C30 -3.97 0.85 6.14; H31 -4.83 0.71 5.46; H32 -4.18 1.75 6.74; H33 -3.87 -0.01 6.83; C34 -2.70 1.05 5.35; O35 -1.65 0.53 5.83; C36 -2.75 1.89 4.17; H37 -3.64 2.54 4.26; C38 -1.50 2.72 3.92; C39 -1.10 3.58 5.12; H40 -0.90 2.97 6.01; H41 -0.20 4.17 4.89; H42 -1.92 4.29 5.34; O43 -0.38 1.79 3.63; Al(l) 1.07 -1.05 2.01; Al(l) -0.30 1.33 1.93; Al(l) 2.61 1.46 2.01; Al(l) 4.06 -0.96 2.05; Al(l) -1.88 -1.19 2.10; Al(l) -3.32 1.23 2.15; Al(l) -1.71 3.76 2.12"}, "notes_on_the_results": {"doubts": ["Ru(acac)3* moves an atom of the slab or the layer by 1.13 Å, so it doesn't simply lie on the face as that was cut."]}, "run_times": ["a search for a fragment's layers with the learned potential PET-MAD (131 atoms): 2,350 s on 16 vCPUs (Intel Xeon).", "anneals by molecular dynamics, and relaxations with a learned potential, and not DFT (121 atoms): 147 s on one shared H100.", "relaxations with a learned potential, and not DFT, 2 runs (121 to 164 atoms): 2 to 57 s each on one shared H100.", "rev-vdW-DF2 relaxation of a slab in our DFT code, 10 runs (121 to 164 atoms): 115 to 8,528 s each on 16 vCPUs (AMD EPYC, Intel Xeon).", "rev-vdW-DF2 single point on a slab in our DFT code, with a search for lower electronic states, 2 runs (121 atoms): 119 to 1,157 s each on 16 vCPUs (AMD EPYC, Intel Xeon).", "a search for a fragment's poses with the learned potential PET-MAD (164 atoms): 2,050 s on 16 vCPUs (AMD EPYC).", "a run of our DFT code that needed more memory, 2 runs (121 to 164 atoms): 257 to 839 s each on 16 vCPUs (Intel Xeon).", "rev-vdW-DF2 single point on a slab in our DFT code, with a search for lower electronic states, 2 runs (121 to 164 atoms): 813 to 898 s each on 32 vCPUs (AMD EPYC).", "r²SCAN+rVV10 single point on a slab in our DFT code, with a search for lower electronic states, 2 runs (121 to 164 atoms): 742 to 1,020 s each on 16 vCPUs (AMD EPYC, Intel Xeon).", "optB88-vdW single point on a slab in our DFT code, with a search for lower electronic states, 2 runs (121 to 164 atoms): 200 to 288 s each on 16 vCPUs (AMD EPYC, Intel Xeon).", "RPBE single point on a slab in our DFT code, with a search for lower electronic states, 2 runs (121 to 164 atoms): 104 to 260 s each on 16 vCPUs (AMD EPYC, Intel Xeon).", "rev-vdW-DF2 force constants of an adsorbate by finite differences in our DFT code, 8 runs (164 atoms): 1,730 to 3,210 s each on 16 vCPUs (AMD EPYC, Intel Xeon)."]}